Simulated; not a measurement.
{"formula": "LaYGa3", "space_group": "Cmcm", "property": "Bader charges", "method": {"name": "r²SCAN, with Bader's analysis of the density", "program": "our DFT code", "known_error": "In our tests on over 100 crystals, our DFT code's and VASP's mean charges of an element differed by 0.01 e in the median, and by about 0.3 e at most, in perchlorates, where our DFT code's match a calculation with all the electrons."}, "notes": ["Sites are numbered by element in the order of the structure's list, and are given only where an element's atoms differ by 0.05 e or more.", "A Bader charge is not an oxidation state: in a salt it's usually smaller, and in an alloy it also counts how the atoms share the space.", "Our own script averages the atoms' charges, and gives any maximum of the density on a bond between two like atoms of a non-metal or metalloid to those atoms.", "Electrons between the atoms, as in an electride, count as an atom's unless the density has a maximum there."], "structure": {"cell": {"a": 4.429, "b": 25.72, "c": 4.206}, "sites": [["La", "4c", 0, 0.0746, 0.25], ["Y", "4c", 0, 0.7969, 0.25], ["Ga", "4c", 0, 0.3784, 0.25], ["Ga", "4c", 0, 0.4756, 0.25], ["Ga", "4c", 0, 0.678, 0.25]], "relaxed_in": "r²SCAN", "starting_structure": "a calculated one from the Alexandria database"}, "values": {"mean_charges_e": {"La": 1.45, "Y": 1.6, "Ga": -1.02}, "charges_of_unlike_sites_e": {"Ga1": -0.93, "Ga2": -0.71, "Ga3": -1.41}, "mean_basin_volumes_Å3": {"La": 23.9, "Y": 18.3, "Ga": 25.9}}, "ground_state": {"method": "r²SCAN", "program": "our DFT code", "energy_above_hull_meV_per_atom": 5, "magnetic_order": "none"}, "run_times": {"this_property": ["Our DFT code, r²SCAN single point with Bader charges (10 atoms, 384 k-points): 51 s on 4 vCPUs (AMD EPYC)."]}}